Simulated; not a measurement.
{"formula": "Rb2KSbF6", "space_group": "R3", "property": "band gap", "method": {"name": "HSE06, without phonons or spin–orbit coupling, but for the values that name the coupling", "program": "dft"}, "notes": ["HSE06's band edges were sought on its k-mesh, at points where the ground state's bands lie at or near their edges, and where its own levels pointed to a narrower gap. So a place that symmetry doesn't fix is usually taken from those bands, and is only rough.", "The change that spin–orbit coupling makes to the gap is from HSE06 made self-consistent with it.", "Coordinates of k are in the reciprocal axes of the conventional cell."], "structure": {"cell": {"a": 6.723, "c": 15.042}, "sites": [["Rb", "3a", 0, 0, 0], ["Rb", "3a", 0, 0, 0.4954], ["K", "3a", 0, 0, 0.2451], ["Sb", "3a", 0, 0, 0.7498], ["F", "9b", 0.0789, 0.3583, 0.7976], ["F", "9b", 0.1368, 0.7266, 0.3273]], "relaxed_in": "r²SCAN", "starting_structure": "a calculated one from the Alexandria database"}, "values": {"band_gap_eV": 5.91, "gap_type": "indirect, but nearly direct", "valence_top_at": "near k = (0.43, −0.19, 1.48)", "conduction_bottom_at": "zone-boundary point k = (0, 0, 1.5)", "least_direct_gap_eV": 5.92, "least_direct_gap_at": "zone-boundary point k = (0, 0, 1.5)", "band_gap_with_spin_orbit_eV": 5.85, "least_direct_gap_with_spin_orbit_eV": 5.87}, "ground_state": {"method": "r²SCAN", "program": "dft", "energy_above_hull_meV_per_atom": 53, "band_gap_eV": 5.04, "band_gap_with_spin_orbit_eV": 4.98, "magnetic_order": "none"}, "notes_on_the_results": {"on_the_method": {"known_error": "In our tests on ten ionic halides to which it gave 4 to 6 eV, HSE06 was 1.1 to 2.6 eV narrower than the measured band gap."}}, "run_times": {"this_property": ["HSE06 single point with band energies, 2 runs (10 atoms, 3×3×3 k-mesh): 17 s (bands at 6 k-points) and 18 s (bands at 3 k-points) on 16 vCPUs (Intel Xeon).", "HSE06+SOC single point with band energies (10 atoms, 3×3×3 k-mesh, bands at 3 k-points): 2.4 min on 16 vCPUs (Intel Xeon).", "Together these used 47 vCPU-minutes."]}}